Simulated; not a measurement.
{"formula": "Sr6ZrO8", "space_group": "Fm-3m", "property": "phonon spectrum", "method": {"name": "harmonic phonons by finite displacements in r²SCAN", "program": "The DFT code for the forces and phonopy 4.13 for the interpolation, with our own scripts for the force constants and sums", "known_error": "In our tests of r²SCAN on insulators without moments, the highest optical frequency at Γ, without any longitudinal shift, was typically 1.3% from the measured one (91 crystals) and the entropy at 298 K 1.2% (62), with nine in ten within about 6 and 4%, but one soft polar mode was 30% too low."}, "notes": ["The force constants are from frozen waves at 6 distinct wavevectors, on a superlattice that is at least 20 Å across.", "The LO–TO splitting is from Born charges and ε∞ found by perturbation theory with r²SCAN.", "The sums over the modes are given whether or not the crystal survives to each temperature, and leave out anharmonicity and thermal expansion.", "An instability between the calculated wavevectors could be missed, as could a weak one to a uniform strain.", "The Debye temperature is that of a Debye spectrum with the same mean frequency, and can lie far from the usual one, which rests on the sound waves.", "The dispersion's lines are in the reciprocal axes of the conventional cell, and run from Γ up to the wave that doubles the primitive cell. A point with * is interpolated, which is least sure for the lowest branches, and can make a real mode imaginary. At ζ = 0 the longitudinal modes have their shift for that direction.", "The remaining notes are on the crystal's structure and ground state.", "The gap in r²SCAN is typically 20 to 30% too narrow, by our tests."], "values": {"has_imaginary_modes": false, "highest_frequency_cm-1": 571, "optical_frequencies_at_gamma_cm-1": [70, 70, 70, 126, 126, 129, 129, 129, 132, 132, 132, 174, 174, 174, 210, 210, 210, 246, 269, 269, 269, 277, 277, 277, 278, 278, 278, 324, 324, 324, 340, 340, 340, 385, 385, 385, 396, 396, 457, 457, 457, 571], "frequencies_at_zone_boundary_cm-1": {"L": [69, 69, 74, 94, 94, 114, 114, 125, 127, 147, 147, 152, 152, 158, 158, 176, 178, 207, 208, 208, 213, 260, 262, 262, 285, 288, 288, 304, 304, 307, 307, 308, 332, 371, 371, 385, 385, 397, 399, 399, 425, 425, 462, 518, 571], "X": [74, 74, 77, 101, 101, 119, 119, 125, 135, 135, 144, 149, 151, 166, 174, 174, 189, 200, 200, 202, 210, 245, 245, 274, 288, 288, 289, 289, 294, 310, 310, 332, 350, 350, 369, 382, 382, 382, 387, 438, 445, 445, 461, 467, 570]}, "dispersion_cm-1": {"(ζ, 0, 0)": {"ζ = 0": [0, 0, 0, 70, 70, 70, 126, 126, 129, 129, 129, 132, 132, 132, 174, 174, 176, 210, 210, 240, 246, 269, 269, 269, 277, 277, 278, 278, 278, 312, 324, 324, 324, 340, 340, 382, 385, 385, 396, 396, 457, 457, 457, 526, 571], "ζ = 1/2": [52, 52, 75, 83, 83, 94, 125, 125, 125, 136, 137, 140, 140, 151, 170, 170, 180, 207, 207, 230, 233, 258, 258, 276, 280, 280, 285, 285, 302, 312, 318, 318, 341, 343, 343, 382, 383, 383, 393, 416, 448, 452, 452, 509, 571], "ζ = 1": [74, 74, 77, 101, 101, 119, 119, 125, 135, 135, 144, 149, 151, 166, 174, 174, 189, 200, 200, 202, 210, 245, 245, 274, 288, 288, 289, 289, 294, 310, 310, 332, 350, 350, 369, 382, 382, 382, 387, 438, 445, 445, 461, 467, 570]}, "(ζ, ζ, 0)": {"ζ = 0": [0, 0, 0, 70, 70, 70, 126, 126, 129, 129, 129, 132, 132, 132, 174, 174, 176, 210, 210, 240, 246, 269, 269, 269, 277, 277, 278, 278, 278, 312, 324, 324, 324, 340, 340, 382, 385, 385, 396, 396, 457, 457, 457, 526, 571], "ζ = 1/2": [69, 76, 81, 82, 91, 120, 120, 123, 131, 137, 137, 141, 151, 160, 163, 168, 192, 200, 209, 215, 218, 257, 261, 261, 286, 287, 291, 294, 301, 307, 310, 313, 344, 361, 364, 383, 383, 383, 402, 416, 416, 442, 466, 508, 571], "ζ = 1": [74, 74, 77, 101, 101, 119, 119, 125, 135, 135, 144, 149, 151, 166, 174, 174, 189, 200, 200, 202, 210, 245, 245, 274, 288, 288, 289, 289, 294, 310, 310, 332, 350, 350, 369, 382, 382, 382, 387, 438, 445, 445, 461, 467, 570]}, "(ζ, ζ, ζ)": {"ζ = 0": [0, 0, 0, 70, 70, 70, 126, 126, 129, 129, 129, 132, 132, 132, 174, 174, 176, 210, 210, 240, 246, 269, 269, 269, 277, 277, 278, 278, 278, 312, 324, 324, 324, 340, 340, 382, 385, 385, 396, 396, 457, 457, 457, 526, 571], "ζ = 1/4*": [47, 47, 72, 80, 80, 81, 125, 125, 128, 133, 133, 141, 141, 145, 170, 170, 182, 210, 210, 226, 235, 264, 269, 269, 278, 278, 282, 295, 295, 309, 318, 318, 328, 348, 348, 381, 381, 388, 401, 401, 445, 445, 458, 524, 571], "ζ = 1/2": [69, 69, 74, 94, 94, 114, 114, 125, 127, 147, 147, 152, 152, 158, 158, 176, 178, 207, 208, 208, 213, 260, 262, 262, 285, 288, 288, 304, 304, 307, 307, 308, 332, 371, 371, 385, 385, 397, 399, 399, 425, 425, 462, 518, 571]}}, "density_of_states": {"bin_width_cm-1": 40, "percent_of_modes": [0, 6, 8, 16, 8, 8, 7, 17, 4, 12, 4, 4, 2, 0, 2]}, "mean_frequency_cm-1": 257, "mean_frequency_by_element_cm-1": {"Sr": 144, "Zr": 225, "O": 346}, "debye_temperature_of_the_mean_frequency_K": 494, "widest_gap_cm-1": 44, "branch_groups": [{"branches": 44, "range_cm-1": [0, 526], "kinetic_energy_percent": {"O": 52, "Sr": 41}}, {"branches": 1, "range_cm-1": [570, 571], "kinetic_energy_percent": {"O": 99}}], "zero_point_energy_meV_per_atom": 47.9, "vibrational_free_energy_meV_per_atom": {"50 K": 48, "100 K": 45, "200 K": 33, "298 K": 12, "600 K": -94, "1000 K": -292}, "vibrational_entropy_J_per_K_mol_atoms": {"50 K": 1.8, "100 K": 6.7, "200 K": 16.9, "298 K": 25.0, "600 K": 41.1, "1000 K": 53.5}, "isochoric_heat_capacity_J_per_K_mol_atoms": {"50 K": 4.1, "100 K": 10.7, "200 K": 18.5, "298 K": 21.5, "600 K": 24.0, "1000 K": 24.6}, "isochoric_specific_heat_at_298_K_J_per_g_K": 0.434, "mean_on_site_force_constant_N_per_m": {"Sr": 126, "Zr": 336, "O": 121}, "rms_displacement_along_one_axis_at_298_K_Å": {"Sr": 0.081, "Zr": 0.061, "O": 0.082}, "rms_displacement_along_one_axis_at_0_K_Å": {"Sr": 0.04, "Zr": 0.033, "O": 0.058}}, "structure": {"cell": {"a": 10.145}, "sites": [["Sr", "24d", 0, 0.25, 0.25], ["Zr", "4a", 0, 0, 0], ["O", "8c", 0.25, 0.25, 0.25], ["O", "24e", 0.211, 0, 0]], "relaxed_in": "r²SCAN", "starting_structure": "a calculated one from the Alexandria database"}, "ground_state": {"method": "r²SCAN", "program": "dft", "energy_above_hull_meV_per_atom": 19, "magnetic_order": "none"}, "notes_on_the_results": {"notes": ["The optical frequencies at Γ are without the shift of the longitudinal modes, which takes none above the highest.", "The zone's boundary is listed only where a wave doubles the cell. The softest mode there has 84% of its kinetic energy on Sr, and moves the atoms mostly across the wavevector. Sr moves furthest."]}, "run_times": {"this_property": ["r²SCAN single point, 7 runs (15 atoms, 4×4×4 k-mesh): 10 to 22 s each on 4 vCPUs (AMD EPYC), summing to 2.2 min.", "r²SCAN single point, 27 runs: from 15 s (30 atoms, 32 k-points) to 41 s (60 atoms, 16 k-points) on 16 vCPUs (AMD EPYC), summing to 12 min.", "r²SCAN DFPT permittivity and Born charges with their ground state (15 atoms, 4×4×4 k-mesh, further k-points of its own for the field's response): 13 s on 16 vCPUs (AMD EPYC).", "phonopy, phonon spectrum and thermal properties from given force constants (15 atoms): 5 s on 4 vCPUs (AMD EPYC).", "phonopy, phonon density of states from given force constants (15 atoms): 4 s on 4 vCPUs (AMD EPYC).", "phonopy, phonon dispersion from given force constants (15 atoms): 3 s on 4 vCPUs (AMD EPYC).", "Together these used 3.5 vCPU-hours."]}}